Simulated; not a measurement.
{"formula": "Ba3SnO", "space_group": "Imma", "property": "optical response and colour of a metal", "method": {"name": "r²SCAN+rVV10", "program": "dft", "known_error": "In our tests on 21 metals, its reflectance near 633 nm missed the measured one by 4 percentage points in the median, but by 19 to 28 in copper, TiN and AuAl₂, and in an earlier test by 38 in VN."}, "notes": ["The spectrum is that of independent particles, without local fields or spin–orbit coupling. The free electrons' damping isn't calculated, but taken as 0.1 eV. The transitions between bands are smeared by 0.1 eV, and their lifetimes, which would smooth peaks and dips, are left out.", "A reflectance is a flat surface's at normal incidence, and the colour is that of its mirror reflection in daylight. They and ε are means over polarisations. The film is free-standing and has that mean ε, and the sunlight is AM1.5G. The sphere is far smaller than the wavelength, and a value for a range is a mean over photon energy."], "caution": "Some of these results are doubtful; see the notes after them.", "values": {"unscreened_plasma_energy_of_free_electrons_eV": null, "polarisation_of_plasmon_and_onset": "none, as they are those of the mean ε", "lowest_plasmon_eV": null, "interband_onset_eV": null, "reflectance_percent": {"450 nm": 33, "550 nm": 39, "633 nm": 40, "650 nm": 39}, "permittivity_at_633_nm": {"ε1": 6.9, "ε2": 12}, "interband_ε2": {"0.5 eV": 12, "0.75 eV": 11, "1 eV": 11, "1.25 eV": 10, "1.5 eV": 10, "2 eV": 12, "3 eV": 7.2, "5 eV": 4.6}, "colour_CIELAB": {"L*": 69, "a*": -1, "b*": 7, "C*": 7}, "sunlight_absorbed_by_an_opaque_piece_percent": 62, "daylight_through_a_10_nm_film_percent": 38, "width_of_hyperbolic_range_eV": 0.0, "absorption_of_a_small_sphere_in_water_um2_per_um3": {"400 to 700 nm": 18, "700 to 1350 nm": 5.3}, "mean_interband_ε2_from_800_to_2500_nm": 11}, "structure": {"cell": {"a": 7.686, "b": 10.868, "c": 7.695}, "sites": [["Ba", "4e", 0, 0.25, 0.0211], ["Ba", "8g", 0.25, 0.5106, 0.25], ["Sn", "4e", 0, 0.25, 0.5002], ["O", "4a", 0, 0, 0]], "relaxed_in": "r²SCAN+rVV10", "starting_structure": "a guess, made by putting other elements into another crystal's structure, and relaxing or resizing it with learned potentials"}, "ground_state": {"method": "r²SCAN+rVV10", "program": "dft", "energy_above_hull_meV_per_atom": 0, "magnetic_order": "none"}, "notes_on_the_results": {"notes": ["In this method it is a semimetal, whose few free carriers depend on how the Fermi level is smeared. Their plasma energy comes out about 0.5 eV (0.5 along a, 0.4 along b and 0.5 along c), which is too rough to count as a value, and the plasmon gets none either.", "Up to 8 eV, the mean ε₂ of the transitions between bands has local peaks of 12 at 2.0 eV and 9.7 at 3.5 eV. It is already over 1 at 0.3 eV, the lowest energy that is looked at, so no onset is given.", "Between 0.5 and 5 eV, a small sphere of it in water absorbs with its most prominent peak at 3.12 eV, where its cross-section for each volume is 27 μm² per μm³ and ε is 2.5 + 6.7i for the polarisation that absorbs most. By 5 eV that cross-section has risen further, to 110. The sphere's plasmon needs ε₁ near −3.5 and a small ε₂.", "From 4.17 eV to 4.32 eV, ε₁ is negative for one polarisation and positive for another. But to count as hyperbolic it has to be larger in size than ε₂ in both, and no such range is 0.05 eV wide. Within that stretch it comes nearest at 4.25 eV, where ε is 0.38 + 5.8i along a, −0.04 + 5.6i along b and −0.39 + 5.8i along c.", "The remaining notes are on the crystal's structure and ground state.", "The crystal's relaxation began in space group Pnma with 20 atoms in the primitive cell, and ended within 0.03 Å of the higher symmetry of space group Imma.", "The ground state's bands, in r²SCAN+rVV10, touch or overlap only slightly, and that functional can close a real gap."]}, "run_times": {"this_property": ["r²SCAN+rVV10 single point with independent-particle optics (10 atoms, 192 k-points, 116 empty bands): 50 min on 4 vCPUs (AMD EPYC)."]}}